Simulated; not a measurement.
{"formula": "SrMg5Zn3", "space_group": "Cmcm", "property": "electric field gradients and quadrupole couplings", "method": {"name": "r²SCAN", "program": "dft", "known_error": "In our tests on 74 crystals, 83 quadrupole couplings of various elements lay typically 10% from the measured ones, and within 25% four times in five, though small ones can be far off."}, "notes": ["The gradients are for atoms at rest. Vzz is the tensor's principal value of largest size. A coupling is the size of eQVzz/h, for the isotope's tabulated quadrupole moment Q (Stone, IAEA, INDC(NDS)-0833, 2021). A site's number counts its element's sites in the structure's order."], "caution": "Some of these results are doubtful; see the notes after them.", "structure": {"cell": {"a": 4.509, "b": 13.91, "c": 13.404}, "sites": [["Sr", "4c", 0, 0.1583, 0.25], ["Mg", "4a", 0, 0, 0], ["Mg", "8f", 0, 0.2011, 0.5561], ["Mg", "8f", 0, 0.431, 0.1435], ["Zn", "4c", 0, 0.8729, 0.25], ["Zn", "8f", 0, 0.3918, 0.5559]], "relaxed_in": "r²SCAN", "starting_structure": "a calculated one from the Alexandria database"}, "values": {"sites": {"Sr": {"Vzz_1e21_V_per_m2": 1.85, "asymmetry": 0.01, "isotope": "87Sr", "quadrupole_coupling_size_MHz": 13.6, "highest_NQR_line_MHz": 2.27}, "Mg1": {"Vzz_1e21_V_per_m2": 1.43, "asymmetry": 0.64, "isotope": "25Mg", "quadrupole_coupling_size_MHz": 6.87, "highest_NQR_line_MHz": 1.93}, "Mg2": {"Vzz_1e21_V_per_m2": -0.73, "asymmetry": 0.22, "isotope": "25Mg", "quadrupole_coupling_size_MHz": 3.52, "highest_NQR_line_MHz": 1.05}, "Mg3": {"Vzz_1e21_V_per_m2": -0.75, "asymmetry": 0.97, "isotope": "25Mg", "quadrupole_coupling_size_MHz": 3.61, "highest_NQR_line_MHz": 0.96}, "Zn1": {"Vzz_1e21_V_per_m2": 3.35, "asymmetry": 0.77, "Vzz_axis": "along b", "isotope": "67Zn", "quadrupole_coupling_size_MHz": 9.89, "highest_NQR_line_MHz": 2.72}, "Zn2": {"Vzz_1e21_V_per_m2": 1.24, "asymmetry": 0.0, "Vzz_axis": "at 63° to its shortest bond (to Mg)", "isotope": "67Zn", "quadrupole_coupling_size_MHz": 3.65, "highest_NQR_line_MHz": 1.09}}}, "ground_state": {"method": "r²SCAN", "program": "dft", "energy_above_hull_meV_per_atom": 64, "magnetic_order": "none"}, "notes_on_the_results": {"notes": ["At Zn2, a coarser mesh of k-points changes the gradient by 8%.", "At Sr, Mg1, Mg2 and Mg3, a coarser mesh of k-points may change the gradient by up to a quarter, or by 0.04 × 10²¹ V/m² where it is small.", "Where the asymmetry is near 1, Vzz's sign and axis say little."]}, "run_times": {"this_property": ["r²SCAN single point with electric field gradients, 2 runs (18 atoms): 11 s (216 k-points) and 35 s (450 k-points) on 16 vCPUs."]}}